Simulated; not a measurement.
{"formula": "MnPO3F·2H2O", "space_group": "P-1", "property": "dielectric response", "method": {"name": "r²SCAN+U+rVV10 (U = 1.7 eV on Mn) finite displacements for the vibrations and the Born charges, by forces and Berry phases, and HSE06 perturbation theory for the electronic permittivity, at 0 K, in its magnetic order", "program": "dft", "known_error": "In our tests of this method on magnetic insulators in which HSE06 gave a value, most of them with a U, the electronic permittivity was typically 5% from the measured one (12 crystals, whose mean errors reached 10%), and the static one typically 7% (15, many measured at room temperature, whose mean errors reached 21%), but no tested crystal was molecular or hydrogen-bonded or was made of layers or chains."}, "notes": ["Perturbation theory here doesn't take r²SCAN with spin, so the electronic permittivity is HSE06's, on the same structure.", "Harmonic stretches of bonds to H lie several per cent above the real ones.", "Any group that turns in the real crystal, and would add to the static permittivity, is held here in one orientation.", "The indices and the reflectance, at normal incidence, hold well below the gap and above the vibrations, and the polarisability is by Clausius and Mossotti's relation. A single permittivity is a mean over directions, and the single index and the reflectance follow from the mean electronic permittivity. The principal indices are listed lowest first, and the birefringence is their spread.", "Tensors have x along a and y in the plane of a and b, and a Born tensor is that of the atom at its site's listed position, with a row for each direction of the field. An element's sites are numbered in the structure's order.", "The listed frequencies are harmonic, at Γ and transverse, with each degenerate set given once. Stability away from Γ wasn't calculated.", "The remaining notes are on the crystal's structure and ground state.", "In our tests on oxides of divalent Mn or Ni, the gap in r²SCAN with a U was mostly too narrow, by up to 1.8 eV.", "r²SCAN+U+rVV10 can choose the wrong magnetic order, or give one to a crystal that really has none."], "values": {"static_permittivity": 5.97, "electronic_permittivity": 2.46, "ionic_permittivity": 3.51, "refractive_index": 1.57, "principal_refractive_indices": [1.533, 1.571, 1.595], "birefringence": 0.062, "reflectance_below_the_gap": 0.049, "electronic_polarisability_Å3_per_formula_unit": 8.65, "static_permittivity_tensor": [[6.2, -0.01, 0.31], [-0.01, 6.15, 0.82], [0.31, 0.82, 5.55]], "electronic_permittivity_tensor": [[2.45, 0, -0.05], [0, 2.54, 0.04], [-0.05, 0.04, 2.38]], "born_charges_e": [{"site": "Mn", "mean": 2.41, "tensor": [[2.53, -0.1, 0.03], [-0.04, 2.43, 0.03], [-0.09, 0.02, 2.28]]}, {"site": "H1", "mean": 0.58, "tensor": [[0.39, 0.02, 0.07], [0.05, 0.57, 0.2], [0.11, 0.21, 0.77]]}, {"site": "H2", "mean": 0.53, "tensor": [[0.45, 0.11, -0.14], [0.06, 0.46, -0.1], [-0.1, -0.16, 0.68]]}, {"site": "H3", "mean": 0.54, "tensor": [[0.47, 0.25, 0.05], [0.14, 0.73, -0.03], [0.06, -0.03, 0.42]]}, {"site": "H4", "mean": 0.63, "tensor": [[0.58, -0.34, -0.07], [-0.41, 0.96, 0.19], [-0.07, 0.14, 0.35]]}, {"site": "P", "mean": 3.33, "tensor": [[3.47, 0.03, -0.3], [0.08, 3.61, 0.15], [-0.12, 0.3, 2.92]]}, {"site": "O1", "mean": -1.05, "tensor": [[-0.85, -0.07, 0.13], [-0.04, -0.94, -0.11], [0.11, -0.07, -1.36]]}, {"site": "O2", "mean": -1.65, "tensor": [[-1.15, 0.29, 0.18], [0.27, -2.26, -0.39], [0.16, -0.44, -1.54]]}, {"site": "O3", "mean": -1.6, "tensor": [[-1.81, -0.44, 0.17], [-0.52, -1.99, 0.08], [0.19, 0.05, -1.0]]}, {"site": "O4", "mean": -1.14, "tensor": [[-1.12, -0.11, -0.09], [0.06, -1.37, -0.23], [-0.09, -0.17, -0.94]]}, {"site": "O5", "mean": -1.64, "tensor": [[-2.21, 0.3, 0.26], [0.28, -1.52, 0.04], [0.2, 0.01, -1.18]]}, {"site": "F", "mean": -0.95, "tensor": [[-0.77, 0.06, -0.3], [0.07, -0.69, 0.16], [-0.35, 0.13, -1.39]]}], "infrared_active_frequencies_cm-1": [124, 128, 137, 160, 183, 190, 206, 226, 238, 278, 335, 367, 374, 404, 437, 485, 506, 520, 540, 561, 602, 677, 791, 804, 999, 1116, 1125, 1647, 1673, 3338, 3557, 3597, 3651], "permittivity_that_each_adds": [0.05, 0.15, 0.16, 0.48, 0.35, 0.08, 0.11, 0.59, 0.05, 0.32, 0.01, 0.01, 0.02, 0.02, 0.0, 0.21, 0.1, 0.04, 0.04, 0.09, 0.09, 0.12, 0.02, 0.09, 0.02, 0.11, 0.11, 0.02, 0.01, 0.02, 0.01, 0.01, 0.01], "other_optical_frequencies_cm-1": [78, 82, 97, 127, 134, 144, 151, 166, 189, 212, 225, 246, 288, 326, 363, 377, 406, 434, 507, 523, 531, 578, 628, 663, 732, 796, 854, 1018, 1111, 1131, 1656, 1664, 3334, 3549, 3592, 3649], "highest_polar_longitudinal_frequency_cm-1": 3672}, "structure": {"cell": {"a": 5.436, "b": 5.663, "c": 7.891, "alpha": 80.63, "beta": 75.77, "gamma": 71.15}, "sites": [["Mn", "2i", 0.0288, 0.2987, 0.1799], ["H", "2i", 0.2223, 0.5768, 0.4689], ["H", "2i", 0.2334, 0.8397, 0.4803], ["H", "2i", 0.2843, 0.6687, 0.185], ["H", "2i", 0.4691, 0.3926, 0.1965], ["P", "2i", 0.3524, 0.0859, 0.7992], ["O", "2i", 0.1967, 0.6947, 0.5536], ["O", "2i", 0.2057, 0.316, 0.8995], ["O", "2i", 0.2549, 0.86, 0.8679], ["O", "2i", 0.2855, 0.499, 0.2343], ["O", "2i", 0.3482, 0.9725, 0.2346], ["F", "2i", 0.2793, 0.1687, 0.6117]], "relaxed_in": "r²SCAN+U+rVV10 (U = 1.7 eV on Mn)", "starting_structure": "a calculated one from the Materials Project"}, "ground_state": {"method": "r²SCAN+U+rVV10", "program": "dft", "energy_above_hull_meV_per_atom": 10, "magnetic_order": "antiferromagnetic"}, "notes_on_the_results": {"notes": ["Light that passes straight through the layers has indices of 1.565 and 1.593, which differ by 0.028.", "For a field straight across the layers the static permittivity is 5.55. Of the 3.51 that the ions add to the mean permittivity, 0.59 comes from the vibration at 226 cm⁻¹ (kinetic energy 50% Mn and 40% O), 0.48 from that at 160 cm⁻¹ (51% O, 29% Mn and 13% F) and 0.35 from that at 183 cm⁻¹ (46% O, 27% Mn and 16% F). The lowest vibration that adds 0.1 or more is at 128 cm⁻¹ (76% O and 12% F), and adds 0.15. The polar vibrations' mean frequency, weighted by what each adds and taken over inverse squares, is 220 cm⁻¹.", "The lowest optical vibration's kinetic energy is 42% O, 41% Mn and 11% P, and the highest one's 94% H.", "The structure's symmetry forbids piezoelectricity.", "For comparison, the crystal was relaxed again and calculated wholly in PBEsol, with a U of 3.9 eV on Mn, without dispersion forces. Its volume there is 6.2% larger. Its gap on the k-mesh is then 4.10 eV. That gives a mean electronic permittivity of 2.56 and no firm static one, with the lowest vibration at 119i cm⁻¹. That relaxation, and any run in PBEsol with phonons or Berry phases, count in this record's times, but not in its values."]}, "run_times": {"this_property": ["r²SCAN+U+rVV10 finite-difference Γ-point phonons with their ground state (48 atoms, 30 k-points, spin-polarised): 33 min on 16 vCPUs (Intel Xeon).", "r²SCAN+U+rVV10 single point with Berry-phase polarisation, 73 runs (48 atoms, 45 k-points, spin-polarised): 18 to 81 s each on 16 vCPUs, summing to 51 min.", "HSE06 single point (48 atoms, 8 k-points, spin-polarised): 49 s on 16 vCPUs (Intel Xeon).", "HSE06 DFPT permittivity and Born charges with their ground state (48 atoms, 8 k-points, further k-points of its own for the field's response, spin-polarised): 7.4 min on 32 vCPUs (Intel Xeon).", "PBEsol+U single point (48 atoms, 30 k-points, spin-polarised): 11 s on 16 vCPUs (AMD EPYC).", "PBEsol+U relaxation, 3 runs (48 atoms, spin-polarised): from 20 s (24 k-points, 2 steps) to 44 s (96 k-points, 2 steps) on 16 vCPUs (AMD EPYC), summing to 97 s.", "PBEsol+U single point with band energies, 2 runs (48 atoms, 96 k-points, spin-polarised): 35 s (bands at 22 k-points) and 46 s (bands at 68 k-points) on 16 vCPUs (AMD EPYC).", "PBEsol+U DFPT Γ-point phonons, permittivity and Born charges with their ground state (48 atoms, 24 k-points, further k-points of its own for the field's response, spin-polarised): 3.8 min on 16 vCPUs (Intel Xeon).", "Together these used 28 vCPU-hours."]}}